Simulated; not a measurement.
{"material": "amorphous SiO₂/largely crystalline HfO₂ with an oxide layer of 75% In and 25% Ge", "family": "dipole layers between amorphous silica and largely crystalline hafnia", "design": {"dopant": "Ge", "codopant": "In", "share": 75}, "added_cations_1e14_per_cm2": {"Ge": 1.81, "In": 5.44}, "method": "Learned potentials made this structure. NEP89 quenched the two films, and PET-MAD relaxed them, and then, with every mass set to 25 u, melted the middle of the stack at 5000 K, held it at 3200 K for 4.5 ps, cooled it to 1400 K in 9 ps and then to 100 K, and relaxed it. r²SCAN at 500 eV (PAW, Γ point, dipole correction) then relaxed it for up to 12 steps, towards 0.12 eV/Å. Atoms tagged 0 stayed where the potentials put them, and those tagged 2 moved as one body. The undoped stacks' and crystalline oxides' values were calculated beforehand in the DFT code, with the same PAW files. A threshold shift is the vacuum step of a blank, which is the same stack with a layer of HfO₂, less this stack's.", "check_against_measurements": "This method missed its check: for six elements, differences between mean shifts were 0.32 V off, where 0.25 was allowed and predicting no change gives 0.44. That supports a large change's direction, and not its size. The other quantities are unchecked. No measured shift was compared for Ge. No measured shift was compared for In.", "limits": "There is no silicon channel, gate metal or fixed charge, and the layer was put at the interface by hand. The potentials have no explicit long-range electrostatics. PET-MAD's energies favour large dipoles more than r²SCAN's do, so it probably exaggerates differences between layers. The slab's free faces can set its gap. The melt's height is fixed by an assumed volume for each oxide, which the added thickness mostly repeats.", "note": "This is one small glass. Its step scatters from glass to glass by 0.6 to 1.2 V, depending on the layer, so only the mean of many is a prediction. A state's shares are as the DFT code divides it among the atoms, and another division would give other shares.", "zero_of_the_shifts": "The blank only adds HfO₂ to HfO₂, which should shift nothing, yet its vacuum step lies 0.26 ± 0.05 V from that of the stack with no layer, for an unknown cause. So the zero of these shifts is unsure by about that much, and those from the blank were mostly more negative than the measured ones. This layer's mean shift is negative from the blank and positive from the stack with no layer, so the calculation doesn't show which way it moves a threshold.", "threshold_shift_of_all_cells_V": {"mean": -0.143, "standard_error": 0.076, "cells": 127, "mean_from_the_stack_with_no_layer": 0.118}, "r2SCAN": {"vacuum_step_hafnia_less_silica_eV": -2.122, "slab_gap_eV": 2.864, "highest_filled_state_shares": {"O": 0.95, "Si": 0.04, "Hf": 0.0, "In": 0.01, "Ge": 0.0}, "lowest_empty_state_shares": {"O": 0.52, "Si": 0.02, "Hf": 0.05, "In": 0.41, "Ge": 0.01}, "threshold_shift_V": 0.753, "largest_force_left_eV_per_angstrom": 0.073, "dopants": {"Ge": {"effective_coordination_number": 3.89, "oxygen_bond_angstrom": 1.75, "share_of_its_oxygens_on_Si": 0.38, "share_of_its_oxygens_on_Hf": 0.38}, "In": {"effective_coordination_number": 4.63, "oxygen_bond_angstrom": 2.121, "share_of_its_oxygens_on_Si": 0.42, "share_of_its_oxygens_on_Hf": 0.54}}, "Si_O_Si_bridges": 42, "oxygens_on_one_Si": 12, "O_O_bonds": 0}, "structure_from_the_learned_potentials": {"cell_angstrom": [10.5, 10.5, 29.0], "elements": "O O Si O O O O Si Si O O Si O O O Si O O Si Si Si O O Si O O O Si O O Si Si O O O O O Si Si O O O Si Si O O Si O O Si O O O O O O O O O Si O Si Si O O O O Si Si O O Si Hf O O O Hf Hf O O O Hf O Hf O Hf Hf O O Hf Hf O O O O Hf O O O O Hf Hf O Hf Hf O O O O O O O O O Hf Hf Hf Hf O O O O O Hf O O Hf O O O O Hf O O O Hf Hf O O O Hf O O O O In O O O In O O In Ge O Ge In O O In O O O O In", "tags": "100010111010110001101101111100110011101101010001000101011110010100001000112212121111212222222122211212122112112211121222122111111112122211221221111111111111111111111", "positions_angstrom": [[9.61, 2.841, 10.164], [0.514, 7.755, 8.003], [7.578, 5.099, 6.042], [5.448, 2.96, 7.396], [8.314, 10.14, 13.3], [6.96, 9.418, 5.825], [9.359, 4.697, 11.926], [8.606, 3.39, 11.321], [2.684, 0.514, 9.508], [1.35, 4.02, 5.458], [3.12, 1.908, 16.105], [0.034, 3.964, 6.442], [1.326, 1.42, 9.604], [2.998, 4.945, 11.706], [3.249, 5.728, 5.688], [6.077, 6.374, 8.296], [7.47, 6.648, 5.468], [9.869, 6.236, 9.798], [10.261, 1.366, 9.931], [3.808, 7.034, 6.452], [5.638, 3.004, 10.787], [4.788, 0.034, 14.773], [5.039, 7.69, 5.623], [8.537, 0.483, 11.947], [0.995, 6.536, 11.767], [7.607, 10.322, 10.753], [5.78, 1.441, 10.431], [3.866, 4.224, 12.847], [6.71, 7.757, 7.729], [0.316, 5.029, 7.633], [6.334, 0.065, 9.752], [5.154, 7.838, 10.676], [4.504, 6.445, 7.826], [2.979, 3.756, 7.529], [10.021, 0.448, 11.255], [3.185, 0.075, 10.951], [8.966, 7.234, 12.26], [4.164, 3.02, 8.353], [9.892, 6.216, 11.45], [5.701, 5.25, 16.22], [4.05, 3.232, 5.205], [1.966, 5.979, 9.414], [5.555, 2.891, 5.79], [2.33, 7.976, 14.988], [9.461, 0.794, 8.636], [3.743, 1.508, 8.761], [9.966, 0.881, 7.106], [5.374, 9.248, 9.831], [0.534, 10.145, 6.794], [2.902, 4.169, 5.938], [2.411, 9.718, 8.533], [7.088, 3.75, 10.825], [6.595, 4.036, 5.278], [2.949, 3.636, 14.058], [0.008, 2.388, 6.83], [0.751, 2.581, 15.425], [5.973, 6.61, 9.908], [5.582, 7.636, 17.762], [3.571, 7.403, 10.85], [0.559, 6.25, 8.644], [9.084, 4.483, 5.876], [2.201, 2.344, 14.756], [1.488, 8.949, 7.448], [4.702, 3.764, 9.689], [8.576, 0.774, 6.296], [6.12, 1.372, 5.615], [6.996, 5.216, 7.577], [7.029, 0.372, 6.551], [2.404, 6.263, 10.958], [2.605, 8.134, 6.562], [6.599, 0.377, 8.175], [6.583, 7.89, 6.104], [9.86, 7.184, 16.164], [8.229, 9.036, 20.114], [6.554, 5.571, 23.787], [1.635, 0.323, 21.981], [4.212, 3.822, 19.68], [2.746, 9.07, 22.263], [0.281, 9.128, 19.869], [9.411, 3.821, 21.782], [0.261, 7.595, 17.907], [1.6, 5.506, 18.181], [0.779, 7.647, 14.862], [9.442, 3.838, 19.691], [4.111, 2.073, 23.751], [1.731, 9.094, 18.38], [0.159, 0.32, 23.368], [4.165, 0.324, 21.787], [9.36, 2.072, 23.742], [2.748, 2.073, 22.272], [7.996, 5.57, 22.259], [9.358, 5.576, 23.738], [6.555, 9.066, 23.787], [2.812, 0.356, 18.322], [1.302, 2.071, 23.795], [5.41, 0.317, 23.372], [4.162, 3.82, 21.788], [3.01, 8.527, 13.662], [7.849, 3.976, 18.212], [6.881, 3.818, 21.98], [4.305, 7.251, 19.596], [5.409, 7.318, 23.365], [2.856, 3.88, 18.194], [5.409, 3.819, 23.373], [7.997, 2.07, 22.265], [3.111, 5.569, 20.178], [0.177, 3.672, 18.065], [1.632, 3.821, 21.982], [5.483, 5.432, 19.184], [5.523, 9.164, 19.847], [9.409, 7.32, 21.776], [6.882, 0.319, 21.978], [8.135, 7.368, 18.144], [0.288, 5.622, 19.694], [7.16, 2.114, 17.976], [0.157, 3.821, 23.371], [6.956, 9.046, 18.506], [2.746, 5.572, 22.265], [1.301, 5.573, 23.789], [9.413, 0.324, 21.78], [2.798, 7.227, 18.278], [4.16, 7.318, 21.781], [6.554, 2.067, 23.791], [4.277, 0.392, 19.658], [8.213, 2.084, 20.009], [0.243, 1.979, 19.891], [9.637, 0.357, 19.657], [3.106, 2.088, 20.2], [0.737, 5.528, 16.407], [8.549, 5.617, 16.144], [3.028, 9.032, 20.066], [0.157, 7.32, 23.363], [0.287, 0.209, 17.763], [1.628, 7.321, 21.971], [4.112, 9.068, 23.738], [7.996, 9.069, 22.257], [6.908, 5.737, 17.671], [2.09, 1.161, 13.71], [6.88, 7.32, 21.97], [1.303, 9.067, 23.787], [9.575, 7.306, 19.694], [9.361, 9.071, 23.733], [4.11, 5.573, 23.743], [8.326, 5.614, 20.164], [8.33, 2.089, 12.304], [9.821, 3.901, 16.131], [5.292, 10.418, 17.433], [4.936, 5.31, 13.433], [4.804, 3.067, 12.194], [4.731, 8.777, 16.064], [5.918, 2.351, 16.424], [8.051, 0.241, 18.135], [3.358, 10.342, 12.912], [5.077, 6.171, 14.9], [8.863, 8.91, 15.874], [4.725, 1.17, 16.115], [7.455, 8.273, 13.122], [6.102, 7.64, 14.845], [2.561, 9.0, 16.291], [1.61, 2.073, 18.226], [5.71, 8.134, 12.144], [8.66, 2.155, 16.415], [5.456, 2.113, 19.206], [3.494, 6.813, 15.463], [9.43, 0.313, 16.105]]}, "structure_after_r2SCAN": {"cell_angstrom": [10.5, 10.5, 29.0], "elements": "O O Si O O O O Si Si O O Si O O O Si O O Si Si Si O O Si O O O Si O O Si Si O O O O O Si Si O O O Si Si O O Si O O Si O O O O O O O O O Si O Si Si O O O O Si Si O O Si Hf O O O Hf Hf O O O Hf O Hf O Hf Hf O O Hf Hf O O O O Hf O O O O Hf Hf O Hf Hf O O O O O O O O O Hf Hf Hf Hf O O O O O Hf O O Hf O O O O Hf O O O Hf Hf O O O Hf O O O O In O O O In O O In Ge O Ge In O O In O O O O In", "tags": "100010111010110001101101111100110011101101010001000101011110010100001000112212121111212222222122211212122112112211121222122111111112122211221221111111111111111111111", "positions_angstrom": [[9.656, 2.871, 10.139], [0.514, 7.755, 8.003], [7.578, 5.099, 6.042], [5.448, 2.96, 7.396], [8.477, 10.204, 13.323], [6.96, 9.418, 5.825], [9.409, 4.707, 11.938], [8.656, 3.418, 11.294], [2.687, 0.516, 9.476], [1.35, 4.02, 5.458], [3.712, 1.903, 15.794], [0.034, 3.964, 6.442], [1.346, 1.445, 9.563], [3.037, 4.89, 11.559], [3.249, 5.728, 5.688], [6.077, 6.374, 8.296], [7.47, 6.648, 5.468], [9.894, 6.234, 9.815], [10.291, 1.393, 9.897], [3.808, 7.034, 6.452], [5.713, 2.987, 10.724], [5.184, -0.132, 14.409], [5.039, 7.69, 5.623], [8.602, 0.528, 11.933], [1.07, 6.511, 11.752], [7.636, 10.309, 10.804], [5.834, 1.421, 10.41], [3.971, 4.235, 12.676], [6.71, 7.757, 7.729], [0.316, 5.029, 7.633], [6.384, 0.042, 9.745], [5.212, 7.84, 10.664], [4.504, 6.445, 7.826], [2.979, 3.756, 7.529], [10.067, 0.487, 11.228], [3.195, 0.037, 10.886], [9.071, 7.253, 12.296], [4.164, 3.02, 8.353], [9.962, 6.219, 11.457], [5.816, 5.1, 15.95], [4.05, 3.232, 5.205], [1.989, 6.014, 9.368], [5.555, 2.891, 5.79], [2.481, 7.947, 14.712], [9.461, 0.794, 8.636], [3.743, 1.508, 8.761], [9.966, 0.881, 7.106], [5.419, 9.236, 9.802], [0.534, 10.145, 6.794], [2.902, 4.169, 5.938], [2.411, 9.718, 8.533], [7.149, 3.753, 10.768], [6.595, 4.036, 5.278], [3.113, 3.726, 13.949], [0.008, 2.388, 6.83], [1.294, 2.511, 15.512], [6.018, 6.602, 9.912], [5.872, 7.564, 17.443], [3.642, 7.38, 10.83], [0.559, 6.25, 8.644], [9.084, 4.483, 5.876], [2.628, 2.311, 14.603], [1.488, 8.949, 7.448], [4.752, 3.764, 9.666], [8.576, 0.774, 6.296], [6.12, 1.372, 5.615], [6.996, 5.216, 7.577], [7.029, 0.372, 6.551], [2.46, 6.26, 10.899], [2.605, 8.134, 6.562], [6.599, 0.377, 8.175], [6.583, 7.89, 6.104], [9.992, 7.146, 15.877], [8.561, 9.006, 19.72], [6.923, 5.562, 23.414], [2.004, 0.314, 21.608], [4.487, 3.801, 19.283], [3.115, 9.061, 21.89], [0.609, 9.11, 19.537], [9.781, 3.813, 21.41], [0.538, 7.553, 17.549], [1.868, 5.512, 17.779], [0.897, 7.779, 14.63], [9.75, 3.852, 19.327], [4.48, 2.064, 23.379], [2.007, 9.082, 18.029], [0.528, 0.311, 22.996], [4.534, 0.315, 21.414], [9.729, 2.064, 23.37], [3.118, 2.064, 21.899], [8.365, 5.562, 21.887], [9.728, 5.567, 23.366], [6.924, 9.057, 23.415], [3.032, 0.367, 17.977], [1.672, 2.062, 23.423], [5.779, 0.309, 23.0], [4.531, 3.811, 21.415], [3.179, 8.47, 13.402], [8.14, 3.977, 17.87], [7.25, 3.81, 21.608], [4.618, 7.228, 19.233], [5.778, 7.309, 22.993], [3.107, 3.875, 17.815], [5.779, 3.81, 23.0], [8.366, 2.061, 21.892], [3.436, 5.554, 19.808], [0.44, 3.779, 17.722], [2.001, 3.812, 21.609], [5.799, 5.386, 18.844], [5.865, 9.165, 19.453], [9.778, 7.311, 21.403], [7.251, 0.311, 21.605], [8.443, 7.266, 17.791], [0.639, 5.636, 19.36], [7.514, 2.113, 17.626], [0.526, 3.812, 22.998], [7.291, 8.992, 18.114], [3.115, 5.564, 21.893], [1.67, 5.565, 23.417], [9.782, 0.316, 21.408], [3.096, 7.222, 17.933], [4.529, 7.31, 21.409], [6.923, 2.058, 23.419], [4.562, 0.381, 19.253], [8.562, 2.069, 19.646], [0.588, 1.933, 19.389], [9.964, 0.326, 19.257], [3.483, 2.07, 19.85], [0.947, 5.537, 15.993], [8.75, 5.54, 15.763], [3.373, 9.035, 19.685], [0.526, 7.312, 22.99], [0.492, 0.048, 17.328], [1.998, 7.312, 21.598], [4.481, 9.06, 23.365], [8.365, 9.061, 21.885], [7.149, 5.687, 17.281], [2.458, 1.165, 13.538], [7.249, 7.311, 21.598], [1.672, 9.059, 23.415], [9.901, 7.282, 19.337], [9.73, 9.063, 23.36], [4.479, 5.565, 23.37], [8.667, 5.598, 19.817], [8.383, 2.125, 12.287], [10.131, 3.872, 15.769], [5.562, 10.341, 17.066], [5.064, 5.355, 13.135], [4.886, 3.018, 12.13], [4.902, 8.685, 15.814], [6.506, 2.155, 15.902], [8.317, 0.219, 17.776], [3.724, 10.287, 12.755], [5.173, 6.072, 14.677], [8.802, 8.791, 15.646], [5.227, 1.058, 15.707], [7.555, 8.324, 13.107], [6.256, 7.498, 14.69], [2.794, 8.993, 15.979], [1.823, 2.064, 17.637], [5.789, 8.246, 12.109], [9.111, 2.103, 16.125], [5.746, 2.114, 18.7], [3.583, 6.721, 15.206], [9.546, 0.168, 15.699]]}, "run_times": ["melt and quench of 2 cells with the learned potential PET-MAD, 64 runs (165 atoms): 2,403 to 6,592 s each on 4 vCPUs (AMD EPYC, Intel Xeon).", "r²SCAN relaxation, 128 runs (165 atoms): 144 to 1,420 s each on 16 vCPUs (AMD EPYC, Intel Xeon).", "HSE06 single point, 4 runs (165 atoms): 436 to 690 s each on 16 vCPUs (AMD EPYC, Intel Xeon)."]}